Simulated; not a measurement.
{"formula": "LiRhP2O7", "space_group": "P2_1", "property": "band gap", "method": {"name": "HSE06, without phonons or spin–orbit coupling, but for the values that name the coupling", "program": "dft", "known_error": "In our tests on 13 compounds of Ru, Rh or Os without moments, to which it gave under 2.3 eV, HSE06's gap was always wider than the measured one, by 0.35 eV on average."}, "notes": ["If this gap lies between the filled and the empty d levels of Rh, excitations within that shell can absorb light far below it.", "HSE06's band edges were sought on its k-mesh, at points where the ground state's bands lie at or near their edges, and where its own levels pointed to a narrower gap. So a place that symmetry doesn't fix is usually taken from those bands, and is only rough.", "Coordinates of k are in the reciprocal axes of the conventional cell."], "values": {"band_gap_eV": 3.58, "gap_type": "indirect", "valence_top_at": "zone-boundary point k = (0.5, 0, −0.5)", "conduction_bottom_at": "near k = (0.27, 0, 0.23)", "least_direct_gap_eV": 3.68, "least_direct_gap_at": "near k = (0.29, 0, 0.29)", "band_gap_with_spin_orbit_eV": 3.57}, "structure": {"cell": {"a": 4.786, "b": 8.089, "c": 6.989, "beta": 108.57}, "sites": [["Li", "2a", 0.18, 0, 0.1803], ["Rh", "2a", 0.2141, 0.6356, 0.2237], ["P", "2a", 0.2076, 0.9205, 0.5865], ["P", "2a", 0.4029, 0.3157, 0.024], ["O", "2a", 0.0692, 0.449, 0.3571], ["O", "2a", 0.1306, 0.8328, 0.384], ["O", "2a", 0.1965, 0.1678, 0.9823], ["O", "2a", 0.2423, 0.4811, 0.0033], ["O", "2a", 0.3807, 0.0786, 0.5851], ["O", "2a", 0.3894, 0.8219, 0.1011], ["O", "2a", 0.4106, 0.7897, 0.7448]], "relaxed_in": "r²SCAN", "starting_structure": "a guess, made by putting other elements into another crystal's structure, and relaxing or resizing it with learned potentials"}, "ground_state": {"method": "r²SCAN", "program": "dft", "energy_above_hull_meV_per_atom": 0, "band_gap_eV": 1.94, "magnetic_order": "none"}, "notes_on_the_results": {"notes": ["The gap with spin–orbit coupling is HSE06's, less the 0.01 eV that the coupling takes from the gap in r²SCAN on this structure."]}, "run_times": {"this_property": ["HSE06 single point with band energies (22 atoms, 40 k-points, bands at 6 k-points): 47 s on 16 vCPUs (Intel Xeon).", "r²SCAN+SOC single point with band energies (22 atoms, 40 k-points, with a search for the band edges over many further k-points): 1.7 min on 16 vCPUs (Intel Xeon).", "Together these used 40 vCPU-minutes.", "Of these, the runs added for a study of the band edges with spin–orbit coupling (methods run: r²SCAN+SOC) used 28 vCPU-minutes.", "A calculation may also rest on runs that weren't added for it."]}}